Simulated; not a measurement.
{"formula": "NaY(BH4)4", "space_group": "Cmcm", "property": "Seebeck coefficient against doping and temperature", "of": {"carriers": "electrons"}, "method": {"name": "Boltzmann equation at a constant relaxation time, on r²SCAN's bands with spin–orbit coupling", "program": "The DFT code and BoltzTraP2 26.3.1", "known_error": "In our only tests with gaps over 1 eV in r²SCAN, on three oxides and TiCoSb, whose gaps reach 2.2 eV, it fell short of all 14 measured coefficients, typically by a third. Our checks add no k-points between the lines that a note describes, so a value can occasionally be off by several times what they show, above all where many bands cross near an edge, as in a supercell."}, "notes": ["Each mass is that of one parabolic band with as many electrons and the same conductivity or Seebeck coefficient.", "The values without an axis are for grains of all orientations side by side.", "While one sign of carrier conducts, the coefficient depends on how the relaxation time changes with energy, and not on its length. The second set of values has scattering in proportion to the density of states, which in doped crystals missed measurements by more, nearly always falling short, and sometimes had the wrong sign.", "The highest power factor is sought among the dopings of 10¹⁷ to 10²¹ per cm³ that give the coefficient the carriers' own sign, and leave the Fermi level within 0.5 eV of the gap.", "Doping only moves the Fermi level in the static crystal's bands, which is crude at 10²¹ per cm³. Phonon drag and polarons are left out, and whether the crystal can be so doped or so heated isn't calculated.", "The remaining notes are on the crystal's structure and ground state.", "The gap in r²SCAN is typically 20 to 30% too narrow, by our tests."], "structure": {"cell": {"a": 8.393, "b": 12.166, "c": 9.037}, "sites": [["Na", "4a", 0, 0, 0], ["Y", "4c", 0, 0.3496, 0.25], ["B", "8f", 0, 0.2316, 0.0286], ["B", "8g", 0.2424, 0.466, 0.25], ["H", "8f", 0, 0.1766, 0.5813], ["H", "8f", 0, 0.3296, 0.5046], ["H", "8g", 0.1374, 0.0197, 0.25], ["H", "8g", 0.2284, 0.867, 0.25], ["H", "16h", 0.1184, 0.2151, 0.1066], ["H", "16h", 0.1601, 0.4858, 0.1405]], "relaxed_in": "r²SCAN", "starting_structure": "a calculated one from the Materials Project"}, "values": {"net_doping_per_cm3": [1e+18, 1e+19, 1e+20, 1e+21], "seebeck_coefficient_microvolt_per_K": {"300 K": [-566, -368, -176, -47], "600 K": [-645, -447, -252, -88], "900 K": [-693, -495, -298, -118]}, "seebeck_coefficient_with_scattering_by_density_of_states_microvolt_per_K": {"300 K": [-540, -343, -152, -7], "600 K": [-606, -408, -211, -34], "900 K": [-644, -446, -248, -61]}, "seebeck_coefficient_by_axis_microvolt_per_K": {"a": {"300 K": [-563, -365, -172, -42], "600 K": [-638, -439, -244, -76], "900 K": [-680, -482, -285, -101]}, "b": {"300 K": [-564, -366, -174, -37], "600 K": [-638, -440, -244, -74], "900 K": [-682, -484, -287, -106]}, "c": {"300 K": [null, null, null, null], "600 K": [-684, -486, -291, -130], "900 K": [-741, -543, -346, -162]}}, "conductivity_over_relaxation_time_1e18_per_ohm_m_s": {"300 K": [0.022, 0.22, 2.1, 18], "600 K": [0.02, 0.2, 2.0, 17], "900 K": [0.018, 0.18, 1.8, 15]}, "conductivity_over_relaxation_time_by_axis_1e18_per_ohm_m_s": {"a": {"300 K": [0.028, 0.28, 2.8, 21], "600 K": [0.025, 0.25, 2.5, 19], "900 K": [0.022, 0.22, 2.1, 16]}, "b": {"300 K": [0.028, 0.28, 2.8, 22], "600 K": [0.025, 0.25, 2.5, 19], "900 K": [0.022, 0.22, 2.1, 16]}, "c": {"300 K": [null, null, null, null], "600 K": [0.0096, 0.096, 0.99, 12], "900 K": [0.01, 0.1, 1.1, 11]}}, "fermi_level_above_the_conduction_band_bottom_eV": {"300 K": [-0.11, -0.05, 0.02, 0.2], "600 K": [-0.27, -0.15, -0.02, 0.18], "900 K": [-0.45, -0.27, -0.09, 0.15]}, "conductivity_mass_in_electron_masses": {"300 K": [1.3, 1.3, 1.3, 1.5], "600 K": [1.4, 1.4, 1.4, 1.7], "900 K": [1.6, 1.6, 1.6, 1.9]}, "seebeck_mass_in_electron_masses": {"300 K": [1.8, 1.8, 1.7, 1.6], "600 K": [1.6, 1.6, 1.6, 1.5], "900 K": [1.6, 1.6, 1.6, 1.5]}, "highest_power_factor_over_relaxation_time_1e10_W_per_m_K2_s": {"300 K": 6.7, "600 K": 16, "900 K": 23}, "doping_at_that_power_factor_per_cm3": {"300 K": 1e+20, "600 K": 4e+20, "900 K": 5e+20}, "seebeck_coefficient_at_that_power_factor_microvolt_per_K": {"300 K": -156, "600 K": -152, "900 K": -168}, "gap_of_these_bands_eV": 6.25}, "ground_state": {"method": "r²SCAN", "program": "dft", "energy_above_hull_meV_per_atom": 15, "magnetic_order": "none"}, "notes_on_the_results": {"notes": ["The bands have a gap of 6.25 eV, against a gap of 6.25 eV without spin–orbit coupling.", "Within 0.3 eV of their bottom, the conduction bands have minima at the zone-boundary point k = (0, 1, 0) (one valley) and at Γ (one valley, 0.19 eV higher). Here k is in the reciprocal axes of the conventional cell. Valleys with a barrier of under 15 meV between them count as one. Where two bands cross, the interpolation can make the crossing look like a valley.", "The sums count the calculated bands' states within 1.2 eV of the band edges, with BoltzTraP2's limit on the Fermi function's argument (fd._FD_XMAX) set to 60. For the second set, our script finds the mean squared velocity at each energy in bins of 0.005 meV, on up to eight randomly shifted k-meshes.", "BoltzTraP2 interpolated the bands from 324 k-points that symmetry leaves distinct, and misses further points near the edges by about 1 meV. The crystal's lattice planes lie up to 9.0 Å apart, so each k-point near a band edge was put on a line of 12 across the zone, at right angles to those planes. As a check, the sums were repeated with lines of half as many, and with a Fourier series that is smoother from one line to the next, each time with other random shifts. That changes the given tables of Seebeck coefficients and conductivities by 5% or less, with a coefficient's size taken as at least 86 μV/K and at most 500. Any that it changes by over 5%, or doesn't give, is null, as is an axis's coefficient wherever its conductivity is. So is any mass or power factor that rests on one, or itself changes by over 10%, or whose best doping isn't settled."]}, "run_times": {"this_property": ["r²SCAN+SOC single point with band energies, 3 runs (44 atoms, 3×3×3 k-mesh): from 14 s (bands at 14 k-points) to 78 s (bands at 119 k-points) on 16 vCPUs (Intel Xeon), summing to 2.0 min.", "r²SCAN+SOC single point with band energies (44 atoms, 3×3×3 k-mesh, bands at 209 k-points): 3.6 min on 16 vCPUs (Intel Xeon).", "BoltzTraP2, band interpolation and Boltzmann transport, 3 runs (44 atoms, 29 bands): from 26 s to 36 s (both of those: 324 irreducible k-points) on 4 vCPUs (Intel Xeon), summing to 92 s.", "BoltzTraP2, band interpolation and search for valleys (44 atoms, 29 bands, 121 irreducible k-points): 2 s on 4 vCPUs (AMD EPYC).", "Together these used 96 vCPU-minutes."]}}